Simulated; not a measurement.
{"material": "amorphous Ta₉₁Hf₉ oxide", "nominal_atomic_percent": {"Hf": 2.6, "O": 71.06, "Ta": 26.34}, "how_its_cells_were_made": "The learned potential PET-MAD-S 1.6 cooled 6 melts of about 99 atoms (starting temperature 4100 to 4500 K) at 91 to 99 K/ps, with its pressure corrected to DFT's, to 45% of their starting temperature, and then to 300 K in a few ps. VASP, in r²SCAN+rVV10 without spin, then relaxed each glass's atoms and volume at 0 K. Springs kept the hot anions from pairing. So fast a quench leaves more disorder than a real glass has, and the composition may really crystallise or unmix.", "cell": "Number 5 of 6. One cell's values scatter about the glass's.", "atoms_in_the_cell": {"Hf": 3, "O": 71, "Ta": 26}, "structure": {"method": "A learned potential's quench, last relaxed in r²SCAN+rVV10 by our DFT code.", "cubic_cell_side_angstrom": 11.125, "positions_angstrom": {"Hf": [[4.55, 6.25, 2.27], [2.12, 5.24, 4.37], [4.09, 6.36, 9.72]], "O": [[5.16, 8.95, 7.3], [2.19, 1.26, 8.12], [3.26, 7.26, 8.01], [8.22, 2.66, 4.55], [0.64, 6.27, 3.16], [2.35, 3.18, 4.56], [6.21, 1.73, 3.4], [3.81, 6.4, 4.12], [5.06, 10.5, 3.63], [9.33, 7.57, 2.68], [0.37, 2.04, 6.13], [1.66, 3.81, 7.35], [6.05, 4.13, 5.02], [0.45, 4.64, 0.84], [6.11, 7.41, 2.88], [3.46, 5.2, 6.12], [8.48, 6.87, 7.47], [0.54, 10.48, 6.53], [11.06, 4.79, 5.21], [4.3, 2.73, 6.79], [2.99, 7.61, 1.8], [2.7, 5.05, 2.3], [9.87, 7.72, 9.91], [8.07, 5.71, 4.5], [9.08, 3.84, 10.22], [10.82, 5.33, 8.13], [9.43, 3.05, 7.59], [2.34, 5.87, 10.81], [4.27, 10.97, 8.31], [8.88, 0.49, 5.8], [0.27, 0.4, 10.99], [1.8, 6.98, 5.56], [7.14, 8.32, 5.43], [6.26, 10.12, 9.85], [1.78, 10.0, 9.12], [6.92, 1.33, 8.37], [10.33, 7.37, 5.36], [6.92, 3.91, 7.67], [9.99, 2.23, 1.25], [9.27, 6.0, 0.67], [8.94, 1.25, 9.83], [7.68, 0.64, 1.17], [7.47, 10.53, 3.56], [0.3, 8.2, 7.52], [2.87, 0.11, 2.89], [9.52, 9.89, 0.83], [2.74, 9.17, 6.39], [10.56, 9.77, 4.48], [7.6, 9.52, 7.74], [7.59, 8.09, 0.26], [5.68, 4.56, 2.45], [9.5, 4.53, 2.92], [6.13, 7.31, 9.14], [0.23, 1.13, 3.64], [7.66, 3.63, 1.58], [5.15, 1.68, 1.03], [3.2, 0.32, 11.05], [4.62, 4.89, 8.59], [4.17, 4.2, 0.24], [4.54, 8.59, 4.84], [1.8, 2.71, 10.23], [1.86, 9.14, 4.06], [5.63, 9.7, 1.35], [2.71, 0.73, 5.29], [2.1, 2.54, 1.78], [5.57, 6.44, 6.52], [0.3, 7.89, 0.83], [6.11, 0.31, 6.06], [4.03, 8.56, 9.99], [5.12, 6.79, 0.35], [6.59, 3.32, 10.25]], "Ta": [[10.67, 0.33, 5.32], [6.18, 10.8, 8.03], [1.51, 6.65, 1.4], [1.85, 0.64, 10.02], [0.64, 8.68, 5.63], [10.97, 3.86, 6.83], [9.56, 0.67, 0.33], [3.72, 7.18, 6.07], [3.31, 10.17, 4.49], [9.58, 4.19, 0.92], [6.79, 7.81, 7.42], [1.97, 1.65, 3.39], [6.09, 0.34, 1.99], [2.21, 3.89, 0.42], [5.28, 4.39, 6.83], [5.88, 8.61, 10.91], [9.45, 8.0, 0.73], [9.83, 6.25, 3.91], [7.29, 0.91, 4.79], [5.84, 3.4, 0.77], [6.28, 8.89, 3.96], [2.49, 2.23, 6.65], [7.4, 4.12, 3.67], [8.03, 2.85, 8.91], [3.31, 9.33, 8.36], [10.17, 7.06, 8.24]]}}, "density": {"method": "The volume that VASP's r²SCAN+rVV10 gave after the learned potential's quench.", "known_error": "It was 4% from the measured density (root mean square) in 45 oxide glasses and dense films.", "g_per_cm3": 7.69}, "thermal_conductivity": {"method": "Calculated by the harmonic theory of Allen and Feldman, in r²SCAN+rVV10 without spin, by our plane-wave PAW DFT code. That relaxed the cell's atoms again at its volume, to 0.003 eV/Å, and found its force constants by perturbation theory, at 500 eV and Γ. They were interpolated to 4×4×4 wavevectors, with the long-ranged forces of the Born charges. A mode's diffusivity sums its couplings to the others by the heat flux, and we gave that sum's delta function a Gaussian's standard deviation of 1.1 meV, which is four spacings of the lower half of the modes. The modes have Bose–Einstein statistics, and the structure is frozen at every temperature. Anharmonicity, the long free paths of sound waves, any electrons' heat and a film's interfaces are left out.", "known_error": "It usually reads low, and it failed its check on films. For about 55 bulk oxide glasses at room temperature, it gave a median 0.8 of the measured value, and 0.65 to 1.1 for eight in ten. About a quarter of those were measured as diffusivities, which we multiplied by our own heat capacities. For 19 oxide and nitride films the median was 0.8 too, but that range was 0.5 to 1.6, and it predicted the changes between one laboratory's films no better than assuming none. In–Zn and In–Ga–Zn oxides read 0.45 to 0.75, and no oxide of Hf or Zr could be checked. Other temperatures are nearly unchecked, and the cold values can be much lower still, as Si₃N₄'s was at 100 K.", "at_300_k_w_per_m_k": 0.68, "along_x_y_and_z_at_300_k_w_per_m_k": [0.631, 0.733, 0.677], "by_temperature_w_per_m_k": {"100 K": 0.352, "150 K": 0.474, "200 K": 0.563, "250 K": 0.63, "300 K": 0.68, "400 K": 0.747, "500 K": 0.787, "600 K": 0.812}}, "dielectric_response": {"method": "Perturbation theory in r²SCAN+rVV10 by our DFT code, on a shifted 2×2×2 mesh, with the ions' part from the harmonic modes at Γ. One soft mode can dominate that part in a cell.", "known_error": "These weren't themselves checked against measurements. In 356 oxide cells both constants were a median 2% above those of a method in VASP, whose static constant erred by about 25% against measured oxides. That one was 1.6 to 1.8 times too high for five of nine films with much La or Zr, and only 0.4 to 0.6 of the four highest measured constants, those of Nb₂O₅, SrTa₂O₆, LaLuO₃ and a bismuth borate.", "electronic_dielectric_constant": 4.28, "static_dielectric_constant": 19.9, "mean_born_charges_e": {"Hf": 5.24, "O": -2.47, "Ta": 6.13}}, "run_times": ["r²SCAN+rVV10 relaxation, perturbation theory with a field and Allen–Feldman sums in our DFT code (100 atoms): 709 s on 16 vCPUs (AMD EPYC)."]}